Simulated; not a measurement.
{"formula": "ZrGe2O6", "space_group": "C2/c", "property": "point defect", "of": {"defect": "Ge vacancy"}, "method": {"name": "r²SCAN supercell at one k-point, searched from several starting structures in PBEsol, corrected for its size, and set against HSE06's band edges", "program": "VASP 6.6.1, with our DFT code for the band edges and the permittivity, and pydefect 0.10.1 for the correction"}, "notes": ["Charges from +2 to −4 were calculated, in a supercell of 72 atoms whose images lie 10.2 Å apart. There, at one mean-value k-point, away from Γ, VASP relaxed 64 defect structures with PBEsol, and then, with r²SCAN, the best at each charge that the defect held. A relaxation stops, often at its first step in the second functional, once it is predicted to gain under 4 meV more in the first or 8 meV in the second, and that gain is counted. One that runs out of steps may have up to 50 meV left. The size correction (after Kumagai and Oba) uses a static permittivity of 7.7 to 9.5 by axis.", "Only the nearest neighbours are listed, so longer bonds may be left out.", "The remaining notes are on the crystal's structure and ground state.", "The gap in r²SCAN is typically 20 to 30% too narrow, by our tests."], "caution": "Some of these results are doubtful; see the notes after them.", "structure": {"cell": {"a": 10.239, "b": 9.358, "c": 5.659, "beta": 109.38}, "sites": [["Zr", "4e", 0, 0.1094, 0.25], ["Ge", "8f", 0.2014, 0.4182, 0.2507], ["O", "8f", 0.1159, 0.0618, 0.6303], ["O", "8f", 0.1339, 0.492, 0.9538], ["O", "8f", 0.1455, 0.2426, 0.23]], "relaxed_in": "r²SCAN", "starting_structure": "a calculated one from the Alexandria database"}, "values": {"stable_charges": null, "transition_levels": null, "formation_energy_with_fermi_level_at_valence_band_top_eV": null, "formation_energy_with_fermi_level_in_mid_gap_eV": null}, "ground_state": {"method": "r²SCAN", "program": "our DFT code", "energy_above_hull_meV_per_atom": 69, "magnetic_order": "none"}, "notes_on_the_results": {"notes": ["The band edges are HSE06's, by our DFT code, 6.1 eV apart. Aligned by the mean electrostatic potential, HSE06's valence-band top lies 0.83 eV below r²SCAN's, and its conduction-band bottom 0.37 eV above r²SCAN's, whose gap is 4.86 eV with the supercell's settings. Unless it is said below, a deep level stays put while those edges move, so its depth changes by that edge's shift.", "The defect's levels aren't settled, since at a charge of −2 the whole cell rearranged. Started from the same rearrangement, the perfect supercell gains nothing that matters in PBEsol, so the rearrangement is the defect's own, and reaches too far for this cell.", "The study goes on without counting those runs of the defect, so none of the numbers below is settled. As the Fermi level rises through the gap, the defect's charge goes from +2 to +1, then 0, then −1, then −4. (+2/+1) lies 1.73 eV above the valence-band top and 4.32 eV below the conduction-band bottom. (+1/0) lies 2.36 eV above the valence-band top and 3.69 eV below the conduction-band bottom. (0/−1) lies 2.96 eV above the valence-band top and 3.09 eV below the conduction-band bottom. (−1/−4) lies 3.53 eV above the valence-band top and 2.52 eV below the conduction-band bottom. It takes more than one electron at once (negative U), and there the charge −2 lies 0.55 eV higher and −3 lies 0.47 eV higher.", "At a charge of −4, one Ge atom nearby moves 2.1 Å, to lie between two empty sites, and then has 5 O at 1.76 to 2.03 Å. At a charge of −1, with one unpaired electron and 70% of the atoms' spin on one O, one O atom nearby moves 1.9 Å, into the empty site, and then has 1 O at 1.34 Å, while one other O atom moves 1.4 Å away from the site. At a charge of 0, one O atom nearby moves 1.7 Å, into the empty site, and then has 2 O at 1.41 to 1.47 Å, while one other O atom moves 1.3 Å away from the site. At a charge of +1, with one unpaired electron and 77% of the atoms' spin on two O, one O atom nearby moves 2.0 Å, into the empty site, and then has 2 O at 1.29 to 1.45 Å. At a charge of +2, one O atom nearby moves 1.9 Å, into the empty site, and then has 2 O at 1.38 to 1.45 Å, while one other O atom moves 1.6 Å, and 4 atoms have between them formed 3 O–O bonds of 1.38 to 1.45 Å.", "Formation energy, not settled: 5.92 eV with the Fermi level in mid-gap (1.89 eV at the valence-band top and −4.67 eV at the conduction-band bottom), under the conditions of growth that favour the defect most, with a chemical potential, counted from the element at 0 K, of −3.25 eV for Ge, in equilibrium with O₂ gas at 1000 K and 1 bar and solid GeO₂ from the Materials Project. Under the conditions that favour it least, it costs 3.25 eV more. Where the energy is below zero, the defect would form until it had moved the Fermi level. These energies put the crystal 69 meV per atom above its competing phases of other formulas, so it is taken as level with them, which narrows the chemical potentials' range or fixes them.", "At a charge of −4 the defect can capture a hole from the valence-band top, which frees 3.06 eV. Its luminescence isn't settled, since its levels aren't, so these numbers are only for information. The atoms then rearrange, by 18.1 amu^½ Å in mass-weighted distance, and give 0.72 eV to phonons, so the emission peaks at 2.33 eV. Of that relaxation, 0.16 eV is the correction for the cell's size, mostly for the ions' polarisation beyond it. The motion and its forces are only those within the cell. An atom moves by 1.5 Å or more, so that distance is too long if a like site lies nearer. By the forces that set off that motion, the phonons' mean energy is 34 meV, and so the Huang–Rhys factor is 21. That makes the band 0.37 eV wide at half its height in the cold, and 0.49 eV at 300 K. The two states' parabolas cross 1.9 eV up, which is the classical barrier to capture without light. Any error in HSE06's gap passes into these energies. This capture is at the level (−3/−4), 3.06 eV above the valence-band top and 3.00 eV below the conduction-band bottom. That isn't among the levels above, since the state at a charge of −3 misses being stable by 0.47 eV where it comes nearest. In that state, with one unpaired electron and 94% of the atoms' spin on two O, one O atom nearby moves 1.3 Å away from the site, and then has 1 Zr at 1.98 Å and 2 Ge at 2.01 to 2.17 Å.", "At a charge of +2, +1, 0, −2 and −3 at least one starting structure didn't settle, or rearranged the whole cell, and is left out. At a charge of −2 or above, the vacancy's holes can bond the anions around it in many ways. So further starting structures brought those anions together, or moved one towards the empty site. The most promising new structures, if any, were also relaxed in r²SCAN, and count where it finds them clearly lower. A still lower one isn't ruled out.", "These further numbers aren't settled. Another state at a charge of −2 isn't counted, since the whole cell rearranged. If it is counted, then by r²SCAN's own states, at +2, +1, 0, −1, −2, −3 and −4, (−1/−2) lies 2.84 eV below the conduction-band bottom, and (−2/−4) lies 2.36 eV below the conduction-band bottom."], "on_the_method": {"known_error": "This sort of defect wasn't checked systematically, but donors' levels deeper than 0.1 eV were 0.4 eV from measured ones on average, and anion vacancies' 0.6 eV; formation energies were 0.5 eV off for Schottky and Frenkel pairs, nearly all in halides, and a like calculation of neutral oxygen vacancies was 0.8 eV off."}}, "run_times": {"this_property": ["Our DFT code, r²SCAN single point (18 atoms, 36 k-points): 9 s on 4 vCPUs (AMD EPYC).", "Our DFT code, HSE06 single point with band energies (18 atoms, 24 k-points, bands at 1 k-point): 59 s on 16 vCPUs (AMD EPYC).", "Our DFT code, r²SCAN single point with band energies (18 atoms, 75 k-points, bands at 4 k-points): 16 s on 4 vCPUs (AMD EPYC).", "Our DFT code, r²SCAN DFPT Γ-point phonons, permittivity and Born charges with their ground state (18 atoms, 36 k-points, further k-points of its own for the field's response): 51 s on 16 vCPUs (AMD EPYC).", "pydefect, finite-size charge corrections, 56 runs: 2 to 3 s each on 4 vCPUs (AMD EPYC), summing to 2.0 min.", "Its runs, timed or not, include those on the perfect crystal, and any on an element, but not those behind its hull of competing phases."]}}